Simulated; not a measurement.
{"formula": "Nb2WMo8", "space_group": "C2/m", "property": "plasma frequency and Fermi velocity", "method": {"name": "r²SCAN", "program": "The DFT code and BoltzTraP2 26.3.1", "known_error": "In our tests on 28 metals, its plasma frequencies missed the measured ones by 13% in the median and were mostly too high, most of all in the magnets Fe and FeSn, at 1.7 and 2.6 times the measured."}, "caution": "Some of these results are doubtful; see the notes after them.", "structure": {"cell": {"a": 16.217, "b": 3.174, "c": 7.106, "beta": 105.3}, "sites": [["Nb", "4i", 0.2741, 0, 0.3604], ["W", "2a", 0, 0, 0], ["Mo", "4i", 0.0888, 0, 0.4507], ["Mo", "4i", 0.1801, 0, 0.9104], ["Mo", "4i", 0.3653, 0, 0.8231], ["Mo", "4i", 0.4558, 0, 0.2741]], "relaxed_in": "r²SCAN", "starting_structure": "a calculated one from the Alexandria database"}, "values": {"plasma_frequency_eV": null, "rms_fermi_velocity_1e5_m_per_s": null, "resistivity_times_mean_free_path_1e-16_ohm_m2": null}, "ground_state": {"method": "r²SCAN", "program": "dft", "energy_above_hull_meV_per_atom": 16, "magnetic_order": "none"}, "notes_on_the_results": {"notes": ["The sums over the Fermi surface are at 300 K, without spin–orbit coupling. The plasma frequency is Drude's, unscreened. All electrons are taken to have one mean free path λ, which isn't calculated. Correlations that make electrons heavier are left out. The figures below failed a check, so they are only a guide, and aren't given as values.", "The plasma frequency is 7.07 eV along b, 6.85 at 24° from [10−1] and 6.35 at 20° from [101], with a root mean square of 6.76. The root-mean-square velocity is 7.67 × 10⁵ m/s. On their own k-mesh, these sums have 0.48 states per eV and atom at the Fermi level.", "The resistivity times λ is 8.42 × 10⁻¹⁶ Ω m² along b, 8.51 at 24° from [10−1] and 9.87 at 20° from [101], with a harmonic mean of 8.89.", "These figures fail our check of the slopes at some points, where the interpolated ones are about 6% too shallow."]}, "run_times": {"this_property": ["r²SCAN single point with band energies, 17 runs (11 atoms, 288 k-points): from 13 s (bands at 128 k-points) to 35 s (bands at 1,050 k-points) on 16 vCPUs (AMD EPYC), summing to 6.8 min.", "BoltzTraP2, band interpolation and Boltzmann transport, 4 runs (11 atoms, 10 bands): from 10 s (128 irreducible k-points) to 42 s (2,806 irreducible k-points) on 4 vCPUs (Intel Xeon), summing to 78 s.", "BoltzTraP2, band interpolation and Boltzmann transport (11 atoms, 10 bands, 7,352 irreducible k-points): 2.7 min on 32 vCPUs (Intel Xeon).", "Together these used 3.3 vCPU-hours."]}}